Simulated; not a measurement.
{"formula": "Ba2CuTeO6", "space_group": "P-1", "property": "lattice thermal conductivity", "of": {"temperature_K": 300}, "method": {"name": "the phonons' Boltzmann equation with three-phonon, four-phonon and isotope scattering but none by spins, and wave-like tunnelling between branches, on forces from r²SCAN", "program": "The DFT code, phono3py 4.13 and FourPhonon 1.3, with our own scripts for the force constants", "known_error": "In our test of r²SCAN near 300 K on 7 crystals with such strongly damped phonons, it was typically a factor of 1.4 from the measured value, and mostly too low. None of those was a metal or a magnet, or held hydrogen."}, "notes": ["The crystal is taken as perfectly ordered, and any mixing of its elements on one kind of site, as in a solid solution, would usually lower the conductivity, and greatly if their masses differ widely.", "The conductivity is a mean over directions, for the perfect lattice as it is at 0 K, whether or not that survives to this temperature.", "The force constants were fitted to the forces in 70 randomly displaced supercells, with Born charges found by perturbation theory with PBEsol+U, on the crystal as relaxed in that, with a U of 7 eV on Cu.", "The forces are those of the antiferromagnetic state that was calculated, at 0 K. Heat that the spins carry is left out, and so is their scattering of phonons. That scattering would lower the lattice's part, above all where the spins are disordered. In our test at 300 K, MnF₂, MnO and MnTe, and NiO and Fe₂O₃ with a U, came out at 0.7 to 1.4 times their measured conductivities, but Cr₂O₃ at 3.4 times.", "The strongest bonds set the cubic forces' share, which says little of a loosely held atom.", "The carriers' medians are weighted by the heat that each mode carries, and that of the free path needn't be the product of the other two. These medians follow whichever modes still carry the heat, so more scattering can raise them.", "Branches are counted from the lowest at each wavevector.", "The phonons' mesh has 315 wavevectors, and a listed mode's share of the heat is that of all its equivalent wavevectors together. The modes nearest Γ also stand for the longer waves that the mesh misses, so their shares, and those of the lowest frequencies, depend on the mesh. The four-phonon rates are sampled at random, so the lifetime and share of a mode that is scattered mostly that way can be far off.", "Tunnelling between branches is in the conductivity, and is left out of the shares of the heat and of the medians.", "The grains' walls are taken to scatter every phonon. The values by axis within one grain have the bulk crystal's tunnelling.", "An element's sites are numbered in the order in which the structure lists them.", "The heat capacity and the diffusivity too are the vibrations' alone.", "Wavevectors q are in the reciprocal axes of the conventional cell.", "The values leave out spin–orbit coupling.", "The remaining notes are on the crystal's structure and ground state.", "r²SCAN can choose the wrong magnetic order, or give one to a crystal that really has none."], "caution": "Some of these results are doubtful; see the notes after them.", "structure": {"cell": {"a": 5.722, "b": 5.878, "c": 10.138, "alpha": 74.19, "beta": 88.72, "gamma": 61.06}, "sites": [["Ba", "2i", 0.1278, 0.7388, 0.3772], ["Ba", "2i", 0.2929, 0.4345, 0.8517], ["Cu", "2i", 0.3962, 0.1837, 0.2152], ["Te", "1a", 0, 0, 0], ["Te", "1f", 0.5, 0, 0.5], ["O", "2i", 0.1547, 0.6386, 0.1251], ["O", "2i", 0.1622, 0.0957, 0.1268], ["O", "2i", 0.1665, 0.1998, 0.3757], ["O", "2i", 0.328, 0.8826, 0.9105], ["O", "2i", 0.3709, 0.2756, 0.5931], ["O", "2i", 0.3798, 0.7963, 0.6418]], "relaxed_in": "r²SCAN", "starting_structure": "a calculated one from the Open Quantum Materials Database"}, "values": {"conductivity_W_per_m_K": 1.4, "conductivity_by_axis_W_per_m_K": {"a": 1.6, "b": 1.3, "c": 1.5}, "principal_conductivities_W_per_m_K": [1.2, 1.5, 1.6], "isotopically_pure_conductivity_W_per_m_K": 1.4, "conductivity_in_100_nm_grains_W_per_m_K": 1.3, "conductivity_by_axis_within_one_100_nm_grain_W_per_m_K": {"a": 1.4, "b": 1.2, "c": 1.3}, "frequency_below_which_heat_is_carried_in_100_nm_grains_cm-1": {"50%": 51, "90%": 201}, "percent_of_heat_by_the_lowest_three_branches_in_100_nm_grains": 60, "lattice_thermal_diffusivity_mm2_per_s": 0.6, "isochoric_heat_capacity_MJ_per_m3_K": 2.37, "heat_carriers": {"median_free_path_nm": 9.4, "median_speed_km_per_s": 2.3, "median_lifetime_ps": 4.2, "percent_of_heat_capacity_that_carries_half_the_heat": 0.8}, "frequency_below_which_heat_is_carried_cm-1": {"50%": 47, "90%": 183}, "percent_of_heat_by_frequency_cm-1": {"0 to 50": 57, "50 to 100": 22, "100 to 150": 8, "150 to 200": 5, "200 to 250": 1, "250 to 300": 1, "300 to 350": 0, "350 to 400": 1, "400 to 450": 2, "over 450": 4}, "percent_of_heat_by_branch": {"1": 24, "2": 24, "3": 19, "4": 3, "5": 3, "6": 2, "7 to 60": 26}, "modes_that_carry_the_most_heat": [{"branch": 3, "at": "q = (1/9, 0, 0)", "equivalent_wavevectors": 2, "frequency_cm-1": 38, "speed_km_per_s": 4.9, "lifetime_ps": 13, "percent_of_heat": 4.5}, {"branch": 3, "at": "q = (0, 0, 1/5)", "equivalent_wavevectors": 2, "frequency_cm-1": 35, "speed_km_per_s": 4.6, "lifetime_ps": 12, "percent_of_heat": 3.5}, {"branch": 3, "at": "q = (1/9, 0, −1/5)", "equivalent_wavevectors": 2, "frequency_cm-1": 47, "speed_km_per_s": 4.8, "lifetime_ps": 7.1, "percent_of_heat": 2.2}, {"branch": 2, "at": "q = (1/9, 0, −1/5)", "equivalent_wavevectors": 2, "frequency_cm-1": 27, "speed_km_per_s": 2.9, "lifetime_ps": 18, "percent_of_heat": 2.1}, {"branch": 2, "at": "q = (0, 0, 1/5)", "equivalent_wavevectors": 2, "frequency_cm-1": 17, "speed_km_per_s": 2.6, "lifetime_ps": 23, "percent_of_heat": 2.1}, {"branch": 3, "at": "q = (0, 1/7, 1/5)", "equivalent_wavevectors": 2, "frequency_cm-1": 44, "speed_km_per_s": 4.0, "lifetime_ps": 7.2, "percent_of_heat": 1.9}, {"branch": 2, "at": "q = (1/9, 0, 0)", "equivalent_wavevectors": 2, "frequency_cm-1": 21, "speed_km_per_s": 2.8, "lifetime_ps": 14, "percent_of_heat": 1.6}, {"branch": 1, "at": "q = (1/9, 0, 0)", "equivalent_wavevectors": 2, "frequency_cm-1": 16, "speed_km_per_s": 2.4, "lifetime_ps": 19, "percent_of_heat": 1.6}], "heat_capacity_weighted_anharmonic_linewidth_percent_of_frequency": 4.2, "cubic_forces_at_classical_thermal_displacements_percent_of_harmonic": 16, "four_phonon_percent_of_heat_carrying_phonons_scattering": 18, "tunnelling_percent_of_conductivity": 24}, "ground_state": {"method": "r²SCAN", "program": "dft", "energy_above_hull_meV_per_atom": 0, "magnetic_order": "antiferromagnetic"}, "notes_on_the_results": {"notes": ["The direction of the lowest principal value lies 8° from the normal to a and c.", "The conductivity would be 20% higher without four-phonon scattering, and 1% lower in the relaxation-time approximation.", "Our own correction for the longest sound waves, which phono3py's mesh samples poorly, gives 12% of the conductivity.", "Tunnelling isn't calculated again for the mean values without four-phonon scattering, with one isotope of each element and in grains, but is held at 0.35 W/(m K).", "By the fitted force constants, the lowest optical mode at Γ is 53 cm⁻¹, with 52% of its kinetic energy on O (18% on O1 and 16% on O2), 37% on Ba (21% on Ba1 and 17% on Ba2) and 11% on Cu; and the lowest mode of the waves that double the cell, at q = (0, 0, 1/2), is 35 cm⁻¹, with 56% of its kinetic energy on Ba (47% on Ba1), 21% on Te (21% on Te2) and 18% on O. Under 40 cm⁻¹ the fit can be off by tens of cm⁻¹, and can hide a weak instability.", "At 300 K its phonons are strongly damped. Heat then also shifts their frequencies, which is left out, and can change the value by a third or more.", "A separate calculation of its harmonic spectrum, by frozen waves, found no imaginary mode at its own wavevectors.", "The remaining notes are on the crystal's structure and ground state.", "The crystal's relaxation began in space group C2/m with 20 atoms in the primitive cell, and didn't keep that symmetry.", "Without a U, the gap in r²SCAN of a compound with moments on an open d shell can be several times too narrow."]}, "run_times": {"this_property": ["Drawing of randomly displaced supercells: 5 s on 4 vCPUs (Intel Xeon).", "r²SCAN single point, 74 runs (spin-polarised): from 61 s (120 atoms, 4 k-points) to 6.8 min (200 atoms, 9 k-points) on 16 vCPUs (AMD EPYC), summing to 2.7 h.", "PBEsol+U single point, 3 runs (40 atoms, spin-polarised): from 14 s (16 k-points) to 39 s (84 k-points) on 16 vCPUs (AMD EPYC), summing to 67 s.", "PBEsol+U search for the lowest filling of the orbitals (40 atoms, 6 k-points, spin-polarised, light settings): 31 s on 4 vCPUs (AMD EPYC).", "PBEsol+U relaxation (40 atoms, 16 k-points, spin-polarised, 7 steps): 39 s on 16 vCPUs (AMD EPYC).", "PBEsol+U single point with band energies, 2 runs (40 atoms, 84 k-points, spin-polarised): 47 s (bands at 29 k-points) and 81 s (bands at 85 k-points) on 16 vCPUs (AMD EPYC).", "PBEsol+U DFPT permittivity and Born charges with their ground state (40 atoms, 36 k-points, 96-point k-mesh for the field's response in a reduced basis, spin-polarised): 16 min on 32 vCPUs (Intel Xeon).", "phono3py and FourPhonon, phonon Boltzmann transport with three-phonon scattering and randomly sampled four-phonon processes, after a fit of force constants to given forces (20 atoms, 315 three-phonon q-points): 20 min on 16 vCPUs (AMD EPYC).", "Together these used 58 vCPU-hours."]}}